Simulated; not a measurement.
{"title": "The residual resistivity of Pd2Al3 (D513) with vacancies on sites of Al, 6.0 for each 100 of all its sites, which is 10% of its Al sites", "composition, at.%": {"Al": 57.4, "Pd": 42.6}, "the perfect crystal": "Pd2Al3 (D513), P-3m1 (164)", "series": ["The residual resistivity of Pd2Al3 (D513) with vacancies on sites of Al", "The residual resistivity of Pd2Al3 (D513) with defects, about 6 for each 100 of all the crystal's sites", "The residual resistivity of aluminides with vacancies on sites of Al, about 6 for each 100 of all the crystal's sites"], "method": "The Kubo–Greenwood formula, summed by our own script on the levels and velocities of plane-wave PAW DFT in VASP 6.6.1, in r²SCAN, PBEsol and LDA, all on structures that PBEsol relaxed at 400 eV on 2×2×2 k-points. Each method has one self-consistent run on each cell, on 8 other inequivalent k-points, at 400 eV, with a Gaussian smearing of 0.1 eV and the PBE PAW datasets Al and Pd. These cells have no spin, since PBEsol, begun with parallel moments, had kept none over 0.15 μB by the end of its relaxation, though its iterations can lose weak ones. A periodic cell conducts perfectly by itself, so each one's conductivity, as a mean over directions, was summed with an added scattering rate η of 0.1 to 0.5 eV (a Lorentzian's half width), and fitted to 1/(ρ + aη) + cη. The result is the cells' mean ρ, and the extrapolation is our own. The atoms are at rest, so it leaves out phonons, as well as grain boundaries, surfaces, spin–orbit coupling and localisation beyond the cell.", "structures found by": "Three supercells of different shapes each had 120 Al and 80 Pd sites. In each, 12 random Al atoms were taken out. Each cell was shaken and relaxed on the learned potential PET-MAD, and PBEsol then relaxed its atoms and its cell. The disorder is frozen in, and wasn't annealed. We didn't calculate whether the crystal would hold so much, or would hold it in this form, so a real film may instead have other defects, clusters or a second phase.", "our tests": "We compared about 680 of our results with about 3 defects for each 100 sites, in PBEsol, with the dilute limit by another method and program, which they needn't match exactly. In hosts with ample carriers, about 530 defects with no spin gave a median of 0.99 times that limit, with four fifths between 0.78 and 1.22 times, and all between 0.3 and 2.5. Another 70 weak scatterers, whose limit is under 5 µΩ·cm, gave 0.8 to 2.3 times, and 34 that were run with spin 0.2 to 1.9. In semimetals and other hosts with few carriers, 46 gave 0.1 to 3.3 times. That leaves out the cases that we call unresolved and ten whose guests lay in another place, and no larger amount was compared. The functionals share these errors, so their spread is no bound on them.", "lab check": "This method narrowly passed its lab check on crystals. r²SCAN (or PBEsol, for three with moments) was off by a factor of 1.32 on average, where our limit for passing is 1.35, against the measured residual resistivities of 21 crystals with 2 to 26% of vacancies or solutes. It gave 0.6 to 1.3 times the measured value, but 3.5 times for one nitride whose perfect crystal is unstable. It put in the right order all ten pairs that differ only in amount, and whose measured values differ by over 20%. None had interstitials or exchanged atoms, and none was of NiAl, TiN, Ru, Mo, Rh or Ir.", "results": {"r²SCAN": {"the residual resistivity, in µΩ·cm": 57.1, "the same from each cell alone, µΩ·cm": [55.2, 63.0, 53.1], "the same from η of 0.2 to 0.6 eV, µΩ·cm": 59.8, "the same for the perfect crystal, which should give zero, µΩ·cm": 0.5, "states at the Fermi level, per eV and atom": 0.29, "the perfect crystal's states there": 0.23}, "PBEsol": {"the residual resistivity, in µΩ·cm": 53.4, "the same from each cell alone, µΩ·cm": [51.1, 59.9, 49.2], "the same from η of 0.2 to 0.6 eV, µΩ·cm": 56.1, "the same for the perfect crystal, which should give zero, µΩ·cm": 0.6, "states at the Fermi level, per eV and atom": 0.31, "the perfect crystal's states there": 0.26}, "LDA": {"the residual resistivity, in µΩ·cm": 53.0, "the same from each cell alone, µΩ·cm": [50.8, 59.5, 48.8], "the same from η of 0.2 to 0.6 eV, µΩ·cm": 55.7, "the same for the perfect crystal, which should give zero, µΩ·cm": 0.6, "states at the Fermi level, per eV and atom": 0.31, "the perfect crystal's states there": 0.25}}, "the methods' range, as % of their mean": 8, "the resistivity over the number of defects for each 100 of all the sites, µΩ·cm": {"r²SCAN": 9.5, "PBEsol": 8.9, "LDA": 8.8}, "each element's rough share of the states at the Fermi level within the atoms' spheres, in r²SCAN, %": {"Al": 22, "Pd": 78}, "the relaxed cells, in PBEsol": {"density, g/cm³": 6.13, "the perfect crystal's density, g/cm³": 6.18, "swelling over the perfect crystal with as many sites, % by volume (unsure by 0.5 points or more)": -2.0, "the largest principal strain of any cell against the perfect crystal, at equal volumes, % (unsure by up to 2 points)": 1.0, "rms move of the atoms from their sites, Å": 0.07, "shortest and typical distance from an atom of the first element to the nearest of the second, Å": {"Pd–Pd": [2.78, 2.87], "Pd–Al": [2.45, 2.51], "Al–Al": [2.79, 2.83]}}, "the first cell": {"vectors, Å": [[-6.245, 10.814, 5.16], [12.491, 7.204, 0.012], [-2.091, 3.592, -15.465]], "atoms, Å": [["Al", -8.32, 14.39, -10.27], ["Al", -2.11, 6.03, -12.13], ["Al", 0.01, 4.81, -13.61], ["Al", -2.08, 3.6, -10.32], ["Al", -2.07, 6.0, -6.98], ["Al", 0.04, 4.81, -8.47], ["Al", 10.42, 10.76, -5.09], ["Al", -2.09, 6.07, -1.83], ["Al", 0.01, 4.78, -3.31], ["Al", -2.08, 3.61, -0.01], ["Al", -4.16, 9.62, -12.13], ["Al", -2.08, 8.43, -13.63], ["Al", 8.29, 14.4, -10.38], ["Al", -4.17, 9.62, -6.98], ["Al", -2.09, 8.44, -8.48], ["Al", 8.32, 14.4, -5.13], ["Al", -4.2, 9.66, -1.84], ["Al", -2.03, 8.47, -3.29], ["Al", -4.16, 7.24, -0.02], ["Al", -4.12, 9.59, 3.36], ["Al", -2.06, 8.43, 1.82], ["Al", -6.22, 10.79, -10.3], ["Al", -6.22, 13.2, -6.97], ["Al", -4.05, 11.99, -8.49], ["Al", -6.22, 10.83, -5.08], ["Al", 0.14, 2.3, -7.01], ["Al", 6.22, 17.99, 0.12], ["Al", -0.06, 2.33, -1.86], ["Al", -4.15, 12.0, 1.86], ["Al", 2.11, 3.55, -5.18], ["Al", 2.1, 6.02, -1.84], ["Al", 4.17, 4.73, -3.32], ["Al", 2.09, 3.6, -0.03], ["Al", -0.01, 9.66, -12.11], ["Al", 2.06, 8.4, -13.63], ["Al", 0.0, 7.25, -10.3], ["Al", -0.01, 9.63, -6.98], ["Al", 2.1, 8.47, -8.46], ["Al", 0.02, 7.2, -5.12], ["Al", 2.05, 8.45, -3.3], ["Al", -0.01, 7.28, -0.12], ["Al", 0.0, 9.61, 3.34], ["Al", 2.03, 8.44, 1.81], ["Al", -2.08, 13.39, -7.03], ["Al", -0.04, 12.03, -8.48], ["Al", -2.12, 10.83, -5.07], ["Al", -2.16, 13.15, -1.86], ["Al", -0.02, 11.97, -3.29], ["Al", -2.02, 13.15, 3.36], ["Al", 0.04, 12.01, 1.81], ["Al", -4.09, 14.4, -10.15], ["Al", 2.15, 6.01, -12.15], ["Al", -4.16, 14.43, -5.09], ["Al", 2.09, 6.03, -6.99], ["Al", -2.09, 15.63, -3.31], ["Al", -2.08, 17.96, -10.24], ["Al", 4.15, 9.59, -12.14], ["Al", 6.22, 8.34, -13.62], ["Al", 6.14, 8.42, -8.44], ["Al", 4.18, 7.24, -5.17], ["Al", 4.16, 9.75, -1.87], ["Al", 6.24, 8.42, -3.31], ["Al", 4.16, 7.22, -0.01], ["Al", 2.0, 13.19, -12.12], ["Al", 4.2, 12.06, -13.6], ["Al", 2.04, 10.81, -10.3], ["Al", 2.08, 13.18, -6.98], ["Al", 4.12, 11.9, -8.46], ["Al", 2.11, 10.82, -5.12], ["Al", 2.08, 13.17, -1.84], ["Al", 2.03, 10.83, -0.13], ["Al", 2.08, 13.18, 3.35], ["Al", 4.15, 12.03, 1.83], ["Al", -0.07, 16.78, -6.98], ["Al", 2.03, 15.58, -8.47], ["Al", -0.03, 14.43, -5.13], ["Al", 6.28, 5.99, -6.97], ["Al", 2.05, 15.6, -3.31], ["Al", 0.0, 14.36, -0.05], ["Al", 6.25, 6.0, -1.83], ["Al", 2.11, 15.57, 1.83], ["Al", 8.4, 7.18, -5.01], ["Al", 8.43, 9.55, -1.87], ["Al", 8.32, 7.21, 0.02], ["Al", 8.22, 12.04, -13.57], ["Al", 6.21, 10.81, -10.36], ["Al", 6.21, 13.19, -6.99], ["Al", 8.31, 12.01, -8.47], ["Al", 6.21, 10.78, -5.19], ["Al", 6.17, 13.19, -1.85], ["Al", 8.33, 11.99, -3.3], ["Al", 6.22, 10.86, -0.04], ["Al", 6.2, 13.19, 3.33], ["Al", 8.3, 11.98, 1.85], ["Al", 4.15, 14.38, -10.34], ["Al", 4.15, 16.8, -6.98], ["Al", 6.27, 15.6, -8.48], ["Al", 4.16, 14.35, -5.08], ["Al", 4.15, 16.78, -1.81], ["Al", 6.25, 15.58, -3.31], ["Al", 4.17, 16.91, 3.27], ["Al", 6.27, 15.62, 1.85], ["Al", 2.05, 17.97, -10.29], ["Al", 8.27, 9.58, -12.13], ["Al", 4.16, 19.21, -8.46], ["Al", 2.05, 18.01, -5.13], ["Al", 8.34, 9.56, -6.97], ["Al", 4.18, 19.21, -3.29], ["Pd", 0.01, 2.41, 0.82], ["Pd", -0.02, 4.83, -11.11], ["Pd", -2.08, 6.01, -9.49], ["Pd", 0.02, 4.79, -5.96], ["Pd", -2.08, 6.0, -4.35], ["Pd", -0.01, 4.82, -0.81], ["Pd", -2.08, 6.02, 0.81], ["Pd", -2.09, 8.45, -11.12], ["Pd", -4.14, 9.61, -9.49], ["Pd", -2.08, 8.4, -5.95], ["Pd", -4.18, 9.57, -4.36], ["Pd", -2.12, 8.49, -0.81], ["Pd", -4.12, 9.62, 0.85], ["Pd", -4.12, 12.0, -11.12], ["Pd", -6.23, 13.19, -9.48], ["Pd", -4.15, 12.03, -5.96], ["Pd", -6.28, 13.24, -4.35], ["Pd", -4.09, 11.94, -0.73], ["Pd", 0.04, 2.4, -4.36], ["Pd", -4.13, 11.98, 4.38], ["Pd", 2.11, 5.98, -4.35], ["Pd", 4.17, 4.8, -0.81], ["Pd", 2.07, 6.02, 0.81], ["Pd", 2.09, 8.41, -11.13], ["Pd", -0.07, 9.65, -9.49], ["Pd", 2.06, 8.4, -5.95], ["Pd", -0.01, 9.62, -4.38], ["Pd", 2.12, 8.42, -0.81], ["Pd", -0.02, 9.64, 0.82], ["Pd", -0.05, 12.03, -11.14], ["Pd", -2.04, 13.14, -9.51], ["Pd", -0.03, 12.02, -5.96], ["Pd", -2.08, 13.24, -4.35], ["Pd", -0.1, 11.98, -0.82], ["Pd", -2.07, 13.15, 0.85], ["Pd", -2.05, 15.56, -11.12], ["Pd", 2.06, 6.01, -14.64], ["Pd", -2.09, 15.7, -5.91], ["Pd", 2.11, 6.07, -9.5], ["Pd", 4.17, 4.8, -5.95], ["Pd", 6.24, 6.0, 0.8], ["Pd", 6.19, 8.37, -11.1], ["Pd", 4.13, 9.55, -9.54], ["Pd", 6.31, 8.34, -5.94], ["Pd", 4.17, 9.6, -4.36], ["Pd", 6.22, 8.43, -0.8], ["Pd", 4.14, 9.63, 0.82], ["Pd", 4.1, 11.99, -11.12], ["Pd", 2.03, 13.21, -9.48], ["Pd", 4.15, 12.01, -5.96], ["Pd", 2.02, 13.23, -4.35], ["Pd", 4.14, 12.09, -0.76], ["Pd", 2.1, 13.22, 0.83], ["Pd", 2.03, 15.57, -11.11], ["Pd", 0.0, 16.76, -9.47], ["Pd", 2.09, 15.6, -5.95], ["Pd", -0.03, 16.84, -4.32], ["Pd", 2.1, 15.57, -0.81], ["Pd", 6.24, 5.97, -4.33], ["Pd", 2.08, 15.61, 4.35], ["Pd", 8.3, 9.62, -4.36], ["Pd", 10.42, 8.39, -0.7], ["Pd", 8.3, 9.64, 0.74], ["Pd", 8.35, 11.97, -11.08], ["Pd", 6.21, 13.19, -9.49], ["Pd", 8.34, 12.0, -5.97], ["Pd", 6.28, 13.19, -4.35], ["Pd", 8.34, 12.04, -0.8], ["Pd", 6.21, 13.25, 0.82], ["Pd", 6.21, 15.64, -11.12], ["Pd", 4.15, 16.79, -9.48], ["Pd", 6.22, 15.61, -5.97], ["Pd", 4.16, 16.8, -4.34], ["Pd", 6.22, 15.58, -0.81], ["Pd", 4.18, 16.65, 0.79], ["Pd", 4.16, 19.19, -11.09], ["Pd", 8.3, 9.56, -14.65], ["Pd", 4.15, 19.21, -5.95], ["Pd", 8.32, 9.6, -9.47], ["Pd", 10.44, 8.37, -5.95]]}, "run_times": ["relaxations with the learned potential PET-MAD, and not DFT, 4 runs (188 to 200 atoms): 21 to 45 s each on 4 vCPUs (AMD EPYC, Intel Xeon).", "PBEsol test for moments, in VASP, 4 runs (188 to 200 atoms): 673 to 1,812 s each on 32 vCPUs (AMD EPYC, Intel Xeon).", "PBEsol relaxation, in VASP, 4 runs (188 to 200 atoms): 405 to 1,335 s each on 32 vCPUs (AMD EPYC, Intel Xeon).", "r²SCAN single point with optical matrix elements, in VASP, 6 runs (188 to 200 atoms): 967 to 2,491 s each on 32 vCPUs (AMD EPYC, Intel Xeon).", "PBEsol single point with optical matrix elements, in VASP, 6 runs (188 to 200 atoms): 790 to 1,315 s each on 32 vCPUs (AMD EPYC, Intel Xeon).", "LDA single point with optical matrix elements, in VASP, 6 runs (188 to 200 atoms): 818 to 1,472 s each on 32 vCPUs (AMD EPYC, Intel Xeon)."]}